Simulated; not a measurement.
{"formula": "CuV2Se2S2", "space_group": "F-43m", "property": "magnetic ordering temperature, exchange couplings and magnons", "method": {"name": "r²SCAN linear response, with a classical Monte Carlo", "program": "The DFT code and UppASD 6.0.2"}, "notes": ["The spins are turned slightly, with all the electrons free to relax, and the energy is mapped on E = −Σ J e·e over pairs of unit vectors, so a positive J favours parallel spins.", "The Curie–Weiss temperature is much rougher than an ordering temperature, and can have the wrong sign where couplings compete.", "A coupling's neighbours are the number of such pairs that an atom of its first site has, on average.", "An element's sites are numbered as they come in the structure.", "The remaining notes are on the crystal's structure and ground state.", "Without a U, r²SCAN can turn an insulating sulfide or selenide with moments into a metal, as r²SCAN did GaV₄S₈ in our tests, though most such metals had no gap in HSE06 either.", "r²SCAN can give a metal moments that are too large, or that the real one lacks, and can choose the wrong order."], "caution": "Some of these results are doubtful; see the notes after them.", "values": {"curie_temperature_K": 404, "mean_field_temperature_K": 616, "curie_weiss_temperature_K": 616, "model_keeps_the_order": true, "magnon_bandwidth_meV": 277, "spin_wave_stiffness_meV_Å2": 489, "exchange_stiffness_pJ_per_m": 4.7, "mean_spins_with_what_they_induce_μB": {"V": 1.54}, "chief_couplings": [{"pair": "V–V", "distance_Å": 3.18, "neighbours": 3, "J_meV": 33.0}, {"pair": "V–V", "distance_Å": 3.95, "neighbours": 3, "J_meV": 14.6}, {"pair": "V–V", "distance_Å": 6.19, "neighbours": 12, "J_meV": 0.49}, {"pair": "V–V", "distance_Å": 7.13, "neighbours": 6, "J_meV": 2.9}, {"pair": "V–V", "distance_Å": 7.13, "neighbours": 6, "J_meV": 0.6}, {"pair": "V–V", "distance_Å": 7.81, "neighbours": 6, "J_meV": -2.3}]}, "structure": {"cell": {"a": 10.09}, "sites": [["Cu", "4a", 0, 0, 0], ["Cu", "4c", 0.25, 0.25, 0.25], ["V", "16e", 0.6114, 0.6114, 0.6114], ["Se", "16e", 0.8659, 0.8659, 0.8659], ["S", "16e", 0.3782, 0.3782, 0.3782]], "relaxed_in": "r²SCAN", "starting_structure": "a calculated one, made by putting other elements into a structure from the Materials Project or the Crystallography Open Database and relaxing it with the learned potential PET-OMat"}, "ground_state": {"method": "r²SCAN", "program": "dft", "energy_above_hull_meV_per_atom": 19, "magnetic_order": "ferromagnetic"}, "notes_on_the_results": {"notes": ["In this calculation it is a metal. The moment on Cu1 (0.12 μB) counts as induced, and not as a spin. Induced moments are by Hirshfeld's partitioning.", "All of one atom's couplings add up to: V +159 meV. The model fades them out between 12 and 24 Å, and each sum is of the faded ones, though the chief couplings are given whole.", "In the model this order is stable against every small turn, so no spiral, canting or other order lies lower.", "The magnons are from linear spin-wave theory without anisotropy. The higher magnons would be broadened by the electrons' spin flips.", "The response is on a k-mesh of 343 points, with a smearing of 0.1 eV.", "A metal's distant couplings converge slowly. In our test on 142 metals of up to 16 atoms, by the force theorem, a k-mesh 1.5 times as fine, with the couplings faded out by 36 Å, changed the mean-field temperature by a median 1%. It changed those stiffnesses and magnon speeds that we would give as values by a median 3%, and one in ten by over 14%, and it reversed the order's stability against small turns in 9 of the metals."]}, "run_times": {"this_property": ["r²SCAN single point (14 atoms, 4×4×4 k-mesh, spin-polarised, light settings): 13 s on 4 vCPUs (AMD EPYC).", "r²SCAN single point with exchange couplings (14 atoms, 7×7×7 k-mesh, spin-polarised): 18 min on 8 vCPUs (Intel Xeon).", "UppASD, classical Heisenberg Monte Carlo temperature scan with the model's ground state and spin waves (4 spins and 1,816 couplings per cell, supercells of some thousands of spins): 6.7 min on 2 vCPUs (AMD EPYC).", "Together these used 2.7 vCPU-hours."]}}